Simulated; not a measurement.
{"formula": "NaEuPO4", "space_group": "Cmcm", "property": "magnetic ground state among collinear orders", "method": {"name": "r²SCAN", "program": "dft", "known_error": "On compounds whose moments are Eu's in our tests, it told rightly whether a magnet has a net moment or is an antiferromagnet in 40 of 65, gave a net moment to 25 of the 51 antiferromagnets, and gave moments to all 6 that have no magnetic order. Its competing phases and elements may have used any of our builds. Put on one zero, their energies agreed within 0.13 meV per atom in nine of ten, but about one magnetic run in fifty ended in another state."}, "notes": ["The moments are spins alone, and a site's is that within a sphere whose radius is about 0.4 of its atom's shortest bond.", "r²SCAN can make the volume of a compound of divalent Eu 5% too small.", "r²SCAN puts europium's filled 4f states too high, so the real gap may be much wider than r²SCAN's."], "caution": "Some of these results are doubtful; see the notes after them.", "values": {"magnetic_order": "ferromagnetic", "kind_of_order_is_decided_in_this_method": false, "net_moment_μB_per_formula_unit": 7.0, "magnetisation_T": 0.83, "site_moments_μB": {"Eu": 6.75}, "list_of_orders": [{"order": "parallel spins", "energy_meV_per_magnetic_atom": 0}, {"order": "spins opposed in none of the Eu–Eu pairs at 3.64 Å and all at 5.46 Å", "energy_meV_per_magnetic_atom": 0.4}, {"order": "spins opposed in none of the Eu–Eu pairs at 3.64 Å and half at 5.46 Å", "energy_meV_per_magnetic_atom": 0.5}, {"order": "spins opposed in half of the Eu–Eu pairs at 3.64 Å and none at 5.46 Å", "energy_meV_per_magnetic_atom": 5.3}, {"order": "spins opposed in all of the Eu–Eu pairs at 3.64 Å and none at 5.46 Å", "energy_meV_per_magnetic_atom": 10.2}]}, "structure": {"cell": {"a": 5.823, "b": 9.228, "c": 7.28}, "sites": [["Na", "4c", 0, 0.3225, 0.25], ["Eu", "4a", 0, 0, 0], ["P", "4c", 0, 0.6464, 0.25], ["O", "8f", 0, 0.2606, 0.5758], ["O", "8g", 0.2154, 0.5455, 0.25]], "relaxed_in": "r²SCAN", "starting_structure": "a calculated one from the Open Quantum Materials Database"}, "ground_state": {"method": "r²SCAN", "program": "dft", "energy_above_hull_meV_per_atom": 58}, "notes_on_the_results": {"notes": ["By their coarse meshes of k-points, the list's energies can be several meV off.", "Another structure of this formula, one built by analogy with a form of NaSrPO₄, in space group Pnma, lies 40 meV per atom below the crystal.", "The magnetic order is undecided, since the lowest states are too close to rank with confidence. One of them has opposed spins and no net moment, and the values are for another.", "This is the lowest state found from nine collinear starts. The list's distances and energies, per Eu, are from rougher runs with fewer k-points, on the structure relaxed from parallel spins. With the full k-points, and relaxed only where that promised a gain, the best other state lies 0.4 meV per Eu higher. The gap depends on the order: in r²SCAN and on the same k-points, another state, with opposed spins and no net moment, has a gap that is 0.11 eV wider. The list leaves out further states, from +5.6 up."]}}